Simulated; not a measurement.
{"reaction": "SiCl3(NMe2) → SiHCl3 + MeN=CH2", "what": "β-Hydride elimination from NMe2 in trichloro(dimethylamino)silane, in the gas", "ligands": {"NMe2": "dimethylamido"}, "about": "Each species is calculated as one uncharged molecule in vacuum, in its lowest form found, whatever its form in a real solid, liquid or vapour. Molecules are chosen to fill series, and some have never been made.", "series": ["β-Hydride elimination from NMe2 in MCl3(NMe2), in the gas", "β-Hydride elimination from X in SiCl3X, in the gas", "β-Hydride elimination from NMe2 in Si(NMe2)Z3, in the gas"], "method": {"program": "The DFT code, in Gaussian basis sets, with all electrons and scalar relativity (X2C).", "structures": "Shapes, conformers and spins were searched with the learned potential OrbMol-v2. The lowest few of each spin were then relaxed in PBE0-D3(BJ), which also gave the harmonic vibrations. That used x2c-TZVPPall on C and H, and the energies' basis on other atoms.", "energies": "Single points on those structures, each with a search for lower electronic states, in x2c-TZVPPall (quadruple zeta from K on) with added diffuse functions, and with no counterpoise correction. Open shells are unrestricted, and so is a singlet where that lowers it. Each species has the spin that is lowest in ωB97M-V, which is the main method. ωB97M(2) is a double hybrid.", "CCSD(T)": "On restricted Hartree–Fock orbitals, in x2c-TZVPPall, plus MP2's change on going to x2c-QZVPPall with added diffuse functions. Hf to Hg instead have cc-pwCVTZ-PP and cc-pwCVQZ-PP, with core potentials. The valence is correlated, with any shells just under it, and the rest is frozen. It isn't extrapolated to a complete basis.", "thermal_terms": "An ideal gas at 1 bar, of rigid rotors with PBE0-D3(BJ)'s unscaled harmonic vibrations. The entropy of modes under about 100 cm⁻¹ is damped by Grimme's formula. Only one conformer counts, so entropies and free energies of floppy molecules are rough. All the methods share these terms, and the spin–orbit shift.", "charges_and_bond_orders": "Intrinsic charges and spin populations come from the DFT code's own form of intrinsic atomic orbitals, and bond orders are Wiberg–Mayer indices in similar orbitals.", "spin_orbit_coupling": "Only degenerate radicals' first-order lowering is counted, from their PBE0 orbitals, or for a free atom from the DFT code's built-in PBE atom."}, "check_against_measurements": "This kind of step is unchecked, as the check had no such case. On 16 measured enthalpies of reductive elimination (of H2, CH4, SiH4 or a halogen, mostly from groups 13 and 14), ωB97M-V is off by a mean of 11 kJ/mol (3.7%), and passes the marks that were set beforehand.", "check_of_the_search": "Of 139 random reactions that were searched again, with 2.5 times the effort and other random starts, 0 of 263 species and 2 of 32 saddles came out over 4 kJ/mol lower. The largest fall in a barrier was 41 kJ/mol (13%). The reaction enthalpies moved by a mean of 0.1 kJ/mol (0.04%). That leaves out 1 whose repeat hadn't ended.", "products_less_reactants": {"enthalpy_at_298_K_kJ_per_mol": {"ωB97M-V": 169.4, "PBE0-D3(BJ)": 176.6, "r²SCAN-D4": 168.9, "ωB97M(2)": 169.1, "CCSD(T)": 164.2}, "agreement": "The 5 values agree on its sign. They span 12 kJ/mol, or 7% of ωB97M-V's.", "its_parts_kJ_per_mol": {"ωB97M-V electronic energy": 186.0, "spin–orbit shift": 0.0, "PBE0-D3(BJ) zero-point energy": -16.9, "heating to 298 K": 0.3}, "PBE0-D3(BJ)_entropy_at_298_K_J_per_mol_K": 162, "ωB97M-V_Gibbs_energy_at_1_bar_kJ_per_mol": {"298 K": 121, "500 K": 87, "700 K": 53}, "D3(BJ)_dispersion's_part_of_PBE0's_value_kJ_per_mol": 15.7}, "barrier": {"path": "One step, in the reactant's spin, in which a hydrogen moves from the ligand's β carbon to the centre, through a four-membered ring. No other mechanism was searched, and one may be faster.", "search": "It's the lowest found in 16 tries with the learned potential OrbMol-v2, refined in PBE0-D3(BJ). Only the potential's own saddle, which lies close by, was followed downhill to both sides.", "check_against_measurements": "This reaction counts as unchecked, as the check had too few cases like it. A check on 9 measured activation energies (of β-hydride elimination from alkyls of B, Al and Ga, and of the decay of SiH4, Si2H6 and GeH4) missed its marks, as only 5 gave a saddle in PBE0. With ωB97M-V added for such saddles, 9 of the same cases give one, and ωB97M-V is off by a mean of 10 kJ/mol (6.3%), and most on Si2H6, whose saddle lies under its products. Its changes between like molecules are 83% off, and too few are clear for a verdict.", "from_the_separate_reactants_to_the_saddle_without_tunnelling": {"enthalpy_at_298_K_kJ_per_mol": {"ωB97M-V": 318.7, "PBE0-D3(BJ)": 308.9, "r²SCAN-D4": 300.8, "ωB97M(2)": 323.7, "CCSD(T)": 322.8}, "agreement": "The 5 values agree on its sign. They span 23 kJ/mol, or 7% of ωB97M-V's.", "its_parts_kJ_per_mol": {"ωB97M-V electronic energy": 333.4, "spin–orbit shift": 0.0, "PBE0-D3(BJ) zero-point energy": -13.6, "heating to 298 K": -1.1}, "PBE0-D3(BJ)_entropy_at_298_K_J_per_mol_K": -2, "ωB97M-V_Gibbs_energy_at_1_bar_kJ_per_mol": {"298 K": 319, "500 K": 321, "700 K": 322}, "D3(BJ)_dispersion's_part_of_PBE0's_value_kJ_per_mol": -1.5}, "saddle_in_PBE0-D3(BJ)": {"imaginary_wavenumber_cm⁻¹": 833, "breaking": [{"bond": "C–H", "length_Å": 1.828, "order": 0.24}, {"bond": "Si–N", "length_Å": 1.814, "order": 0.6}], "forming": [{"bond": "Si–H", "length_Å": 1.633, "order": 0.51}], "moving_hydrogen's_intrinsic_charge_e": -0.19, "centre's_intrinsic_charge_e": 1.1, "atoms_Å": "Si 0.000 0.000 0.000; Cl 1.315 0.231 1.643; Cl -1.554 -0.850 1.092; Cl 0.164 1.947 -0.695; C 2.515 -0.797 -1.247; N 1.118 -1.043 -0.976; C 0.270 -1.478 -1.881; H 2.742 -1.062 -2.281; H 3.130 -1.409 -0.586; H 2.763 0.251 -1.070; H -0.934 -0.221 -1.321; H 0.577 -1.543 -2.928; H -0.600 -2.055 -1.597"}}, "rates": {"method": "Transition-state theory for this one path, with no tunnelling or recrossing. It's capped where the step or its reverse would outrun the collisions of hard spheres 5 Å across. It's the forward rate alone, in the high-pressure limit, so a small molecule at a reactor's pressure can be far slower, and a surface far faster. The rates aren't checked against measurements, and an error of 10 kJ/mol changes one 8-fold at 300 °C. The methods share their entropies, whose error can be tenfold too, and isn't in the spread.", "200 °C": {"log10_of_the_rate_per_s": {"ωB97M-V": -22.4, "PBE0-D3(BJ)": -21.3, "r²SCAN-D4": -20.4, "ωB97M(2)": -22.9, "CCSD(T)": -22.8}, "spread_across_methods_in_powers_of_ten": 2.5, "in_ωB97M-V": {"set_by": "the saddle", "ΔH_kJ_per_mol": 318, "log10_of_the_prefactor_of_exp(−ΔH/RT)_per_s": 12.7}}, "300 °C": {"log10_of_the_rate_per_s": {"ωB97M-V": -16.2, "PBE0-D3(BJ)": -15.3, "r²SCAN-D4": -14.6, "ωB97M(2)": -16.6, "CCSD(T)": -16.6}, "spread_across_methods_in_powers_of_ten": 2.1, "in_ωB97M-V": {"set_by": "the saddle", "ΔH_kJ_per_mol": 318, "log10_of_the_prefactor_of_exp(−ΔH/RT)_per_s": 12.8}}, "400 °C": {"log10_of_the_rate_per_s": {"ωB97M-V": -11.8, "PBE0-D3(BJ)": -11.1, "r²SCAN-D4": -10.4, "ωB97M(2)": -12.2, "CCSD(T)": -12.2}, "spread_across_methods_in_powers_of_ten": 1.8, "in_ωB97M-V": {"set_by": "the saddle", "ΔH_kJ_per_mol": 318, "log10_of_the_prefactor_of_exp(−ΔH/RT)_per_s": 12.8}}}, "species": [{"species": "SiCl3(NMe2)", "name": "trichloro(dimethylamino)silane", "formula": "C2H6Cl3NSi", "spin": "singlet", "starts_relaxed": {"by the learned potential": 16, "by DFT, until clearly higher": 1}, "in_PBE0-D3(BJ)": {"bonds_to_the_centre": [{"ligand": "Cl", "count": 2, "distances_Å": {"Si–Cl": 2.035}, "bond_order": 0.89, "relaxed_force_constant_N_per_m": 285, "ligand's_intrinsic_charge_e": -0.3}, {"ligand": "Cl", "count": 1, "distances_Å": {"Si–Cl": 2.049}, "bond_order": 0.85, "relaxed_force_constant_N_per_m": 271, "ligand's_intrinsic_charge_e": -0.33}, {"ligand": "NMe2", "count": 1, "distances_Å": {"Si–N": 1.685}, "bond_order": 0.88, "relaxed_force_constant_N_per_m": 467, "ligand's_intrinsic_charge_e": -0.3}], "angles_degrees": {"Cl–Si–Cl": [107, 109], "Cl–Si–N": [110, 114]}, "centre's_charge_e": {"intrinsic": 1.23, "Bader": 3.01}, "dipole_moment_D": 2.54, "highest_filled_level_eV": -7.22, "orbital_gap_eV": 6.89, "zero_point_energy_kJ_per_mol": 233.0, "entropy_at_298_K_J_per_mol_K": 413, "strongest_harmonic_infrared_bands_[cm⁻¹,km/mol]": [[584, 186], [620, 175], [1033, 157], [1219, 78], [3011, 127]], "atoms_Å": "Si 0.000 0.000 0.000; Cl 1.272 0.299 1.560; Cl -1.824 -0.553 0.712; Cl -0.247 1.817 -0.915; C 2.015 -1.265 -1.351; N 0.608 -1.201 -1.014; C -0.238 -1.892 -1.965; H 2.220 -0.800 -2.323; H 2.336 -2.310 -1.400; H 2.619 -0.764 -0.596; H -1.282 -1.851 -1.658; H -0.155 -1.460 -2.970; H 0.055 -2.945 -2.022"}}, {"species": "SiHCl3", "name": "trichlorosilane (TCS)", "formula": "HCl3Si", "spin": "singlet", "starts_relaxed": {"by the learned potential": 16, "by DFT, until clearly higher": 3}, "in_PBE0-D3(BJ)": {"bonds_to_the_centre": [{"ligand": "H", "count": 1, "distances_Å": {"Si–H": 1.468}, "bond_order": 0.87, "relaxed_force_constant_N_per_m": 304, "ligand's_intrinsic_charge_e": -0.12}, {"ligand": "Cl", "count": 3, "distances_Å": {"Si–Cl": 2.03}, "bond_order": 0.91, "relaxed_force_constant_N_per_m": 300, "ligand's_intrinsic_charge_e": -0.3}], "angles_degrees": {"Cl–Si–Cl": [109, 110], "Cl–Si–H": [109]}, "centre's_charge_e": {"intrinsic": 1.02, "Bader": 2.89}, "dipole_moment_D": 0.8, "highest_filled_level_eV": -9.41, "orbital_gap_eV": 8.99, "zero_point_energy_kJ_per_mol": 37.0, "entropy_at_298_K_J_per_mol_K": 315, "strongest_harmonic_infrared_bands_[cm⁻¹,km/mol]": [[248, 6], [493, 23], [600, 275], [796, 242], [2303, 48]], "atoms_Å": "Si 0.000 0.000 0.000; H 1.067 -0.808 -0.602; Cl 0.618 1.927 0.159; Cl -0.438 -0.725 1.845; Cl -1.654 -0.085 -1.173"}}, {"species": "MeN=CH2", "name": "N-methylmethanimine", "formula": "C2H5N", "smiles": "C=NC", "spin": "singlet"}], "run_times": ["search over shapes, conformers and spins, with the learned potential OrbMol-v2, 3 runs (5 to 13 atoms): 23 to 46 s each on 4 vCPUs (AMD EPYC).", "PBE0-D3(BJ) relaxations and vibrations, in the DFT code (13 atoms): 127 s on 8 vCPUs (AMD EPYC).", "single points in four functionals, with PBE0's charges and bond orders, in the DFT code, 2 runs (13 atoms): 61 to 75 s each on 8 vCPUs (AMD EPYC).", "PBE0-D3(BJ) relaxations and vibrations, in the DFT code, 2 runs (5 to 8 atoms): 34 to 60 s each on 4 vCPUs (AMD EPYC).", "single points in four functionals, with PBE0's charges and bond orders, in the DFT code, 2 runs (5 to 8 atoms): 18 to 23 s each on 4 vCPUs (AMD EPYC).", "CCSD(T) in a triple-zeta basis, and MP2 in a quadruple-zeta one, in the DFT code, 2 runs (13 atoms): 102 to 119 s each on 16 vCPUs (AMD EPYC).", "CCSD(T) in a triple-zeta basis, and MP2 in a quadruple-zeta one, in the DFT code, 2 runs (5 to 8 atoms): 6 to 10 s each on 8 vCPUs (AMD EPYC).", "search for the saddle point, with the learned potential OrbMol-v2 (13 atoms): 148 s on 4 vCPUs (AMD EPYC).", "PBE0-D3(BJ) saddle search and vibrations, in the DFT code (13 atoms): 90 s on 8 vCPUs (AMD EPYC)."]}